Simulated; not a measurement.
{"formula": "Zr2TiIn3", "space_group": "Cmmm", "property": "electric field gradients and quadrupole couplings", "method": {"name": "r²SCAN", "program": "dft", "known_error": "In our tests on 74 crystals, none a known magnet or with a U, 83 quadrupole couplings lay typically 10% from the measured ones, but small ones can be far off, and in four salts with nearly degenerate d orbitals Fe's Mössbauer splittings were mostly 1.6 to 3 times too large."}, "notes": ["The gradients are for atoms at rest. Vzz is the tensor's principal value of largest size. A coupling is the size of eQVzz/h, for the isotope's tabulated quadrupole moment Q (Stone, IAEA, INDC(NDS)-0833, 2021). A site's number counts its element's sites in the structure's order.", "Spin–orbit coupling is left out, which can move the gradients at and beside In. In our tests it moved some heavy elements' by next to nothing, and Bi's in Bi₂Se₃ by over half.", "The gradients are those of the magnetic state, whose order, uneven filling of the orbitals or slight distortion can give a site a gradient or an asymmetry that the structure's symmetry forbids. Where it makes a site's atoms differ, the largest is given. An NQR line leaves out the hyperfine field of that order, which would split it.", "The remaining notes are on the crystal's structure and ground state.", "r²SCAN can give a metal moments that are too large, or that the real one lacks, and can choose the wrong order."], "caution": "Some of these results are doubtful; see the notes after them.", "values": {"sites": {"Zr": {"Vzz_1e21_V_per_m2": 4.33, "asymmetry": 0.15, "isotope": "91Zr", "quadrupole_coupling_size_MHz": 18.4, "highest_NQR_line_MHz": 5.51}, "Ti": {"Vzz_1e21_V_per_m2": 2.0, "asymmetry": 0.35, "isotope": "49Ti", "quadrupole_coupling_size_MHz": 12.0, "highest_NQR_line_MHz": 2.53}, "In1": {"Vzz_1e21_V_per_m2": -14.3, "asymmetry": 0.37, "Vzz_axis": "along c", "isotope": "115In", "quadrupole_coupling_size_MHz": 266, "highest_NQR_line_MHz": 43.8}, "In2": {"Vzz_1e21_V_per_m2": -14.4, "asymmetry": 0.21, "Vzz_axis": "along c", "isotope": "115In", "quadrupole_coupling_size_MHz": 269, "highest_NQR_line_MHz": 44.7}}}, "structure": {"cell": {"a": 4.362, "b": 13.08, "c": 4.44}, "sites": [["Zr", "4i", 0, 0.3371, 0], ["Ti", "2a", 0, 0, 0], ["In", "2c", 0.5, 0, 0.5], ["In", "4j", 0, 0.1642, 0.5]], "relaxed_in": "r²SCAN", "starting_structure": "a calculated one from the Alexandria database"}, "ground_state": {"method": "r²SCAN", "program": "dft", "energy_above_hull_meV_per_atom": 0, "magnetic_order": "antiferromagnetic"}, "notes_on_the_results": {"notes": ["By Löwdin's projections, In1's p orbital along the axis of Vzz holds 1.00 electrons, and the two across it 0.74 each on average; In2's p orbital along the axis of Vzz holds 0.98 electrons, and the two across it 0.72 each on average. These counts move charge from anions to cations, so they compare only between sites with like neighbours, and to about 0.03 electron. In our tests such counts followed large changes of a gradient, but not always those of about 10%.", "At Zr and Ti, a coarser mesh of k-points may change the gradient by up to a quarter, or by 0.04 × 10²¹ V/m² where it is small."]}, "run_times": {"this_property": ["r²SCAN single point with electric field gradients, 2 runs (12 atoms, spin-polarised): 35 s (400 k-points) and 56 s (750 k-points) on 16 vCPUs (AMD EPYC).", "r²SCAN single point (12 atoms, 400 k-points, spin-polarised): 32 s on 16 vCPUs (AMD EPYC).", "Together these used 33 vCPU-minutes."]}}